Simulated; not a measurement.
{"formula": "MnCo2Zn", "space_group": "P4/mmm", "property": "Bader charges", "method": {"name": "r²SCAN, with Bader's analysis of the density", "program": "our DFT code", "known_error": "In our tests on over 100 crystals, our DFT code's and VASP's mean charges of an element differed by 0.01 e in the median, and by about 0.3 e at most, in perchlorates, where our DFT code's match a calculation with all the electrons."}, "notes": ["A Bader charge is not an oxidation state: in a salt it's usually smaller, and in an alloy it also counts how the atoms share the space.", "Our own script averages the atoms' charges, and gives any maximum of the density on a bond between two like atoms of a non-metal or metalloid to those atoms.", "Electrons between the atoms, as in an electride, count as an atom's unless the density has a maximum there.", "The remaining notes are on the crystal's structure and ground state.", "r²SCAN puts the magnetic metals Cr, Fe and Co too low in energy beside many of their compounds, so one that has been made can seem unstable, most of all where that element is among its competing phases.", "r²SCAN can give a metal moments that are too large, or that the real one lacks, and can choose the wrong order."], "caution": "The crystal's structure or ground state is in some doubt; see the notes after the results.", "structure": {"cell": {"a": 2.87, "c": 5.624}, "sites": [["Mn", "1a", 0, 0, 0], ["Co", "2h", 0.5, 0.5, 0.2436], ["Zn", "1b", 0, 0, 0.5]], "relaxed_in": "r²SCAN", "starting_structure": "a calculated one from the Alexandria database"}, "values": {"mean_charges_e": {"Mn": 0.5, "Co": -0.29, "Zn": 0.08}, "mean_basin_volumes_Å3": {"Mn": 10.4, "Co": 12.2, "Zn": 11.5}}, "ground_state": {"method": "r²SCAN", "program": "our DFT code", "energy_above_hull_meV_per_atom": 138, "magnetic_order": "antiferromagnetic"}, "notes_on_the_results": {"notes": ["The remaining notes are on the crystal's structure and ground state.", "The crystal's relaxation moved far from the starting structure."]}, "run_times": {"this_property": ["Our DFT code, r²SCAN single point with Bader charges (8 atoms, 2,304 k-points, spin-polarised): 34 s on 16 vCPUs (AMD EPYC)."]}}